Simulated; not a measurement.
{"formula": "LaAuGa", "space_group": "Imm2", "property": "optical response and colour of a metal", "method": {"name": "r²SCAN", "program": "dft", "known_error": "In our tests on 21 metals, its reflectance near 633 nm missed the measured one by 4 percentage points in the median, but by 19 to 28 in copper, TiN and AuAl₂, and in an earlier test by 38 in VN."}, "notes": ["The spectrum is that of independent particles, without local fields or spin–orbit coupling. The free electrons' damping isn't calculated, but taken as 0.1 eV. The transitions between bands are smeared by 0.1 eV, and their lifetimes, which would smooth peaks and dips, are left out.", "A reflectance is a flat surface's at normal incidence, and the colour is that of its mirror reflection in daylight. They and ε are means over polarisations. The film is free-standing and has that mean ε, and the sunlight is AM1.5G. The sphere is far smaller than the wavelength, and a value for a range is a mean over photon energy.", "r²SCAN puts the filled d bands of Au too high, so any transitions from them begin too low, in a true metal by some tenths of an eV. r²SCAN misplaces the f levels of La, so the transitions from or to them are unreliable.", "The lowest plasmon is taken as the first energy at which ε₁ rises through zero with an ε₂ under 2, or under 5 if that zero is sharp. The strongest peak of energy loss can lie far higher. Over 8 eV ε₁ often grazes zero, so the plasmon can be many eV wide, and another zero could have counted. Its energy hasn't been tested against measurement."], "values": {"unscreened_plasma_energy_of_free_electrons_eV": 2.93, "least_unscreened_plasma_energy_over_polarisations_eV": 2.82, "polarisation_of_plasmon_and_onset": "none, as they are those of the mean ε", "lowest_plasmon_eV": 12.5, "interband_onset_eV": null, "reflectance_percent": {"450 nm": 52, "550 nm": 52, "633 nm": 54, "650 nm": 53}, "permittivity_at_633_nm": {"ε1": 1.3, "ε2": 21}, "interband_ε2": {"0.5 eV": 37, "0.75 eV": 46, "1 eV": 30, "1.25 eV": 27, "1.5 eV": 27, "2 eV": 20, "3 eV": 10, "5 eV": 7.8}, "colour_CIELAB": {"L*": 78, "a*": 0, "b*": 1, "C*": 1}, "sunlight_absorbed_by_an_opaque_piece_percent": 45, "daylight_through_a_10_nm_film_percent": 24, "width_of_hyperbolic_range_eV": 0.0, "absorption_of_a_small_sphere_in_water_um2_per_um3": {"400 to 700 nm": 17, "700 to 1350 nm": 5.1}, "mean_interband_ε2_from_800_to_2500_nm": 34}, "structure": {"cell": {"a": 4.646, "b": 7.535, "c": 7.958}, "sites": [["La", "2a", 0, 0, 0], ["La", "2b", 0, 0.5, 0.0544], ["Au", "4d", 0, 0.2263, 0.3631], ["Ga", "4d", 0, 0.3093, 0.6962]], "relaxed_in": "r²SCAN", "starting_structure": "a calculated one, made by putting other elements into a structure from the Materials Project or the Crystallography Open Database and relaxing it with the learned potential PET-OMat"}, "ground_state": {"method": "r²SCAN", "program": "dft", "energy_above_hull_meV_per_atom": 0, "magnetic_order": "none"}, "notes_on_the_results": {"notes": ["The free electrons' plasma energy is 2.93 eV (3.0 along a, 2.8 along b and 2.9 along c). The mean ε₁ first rises through zero at 0.36 eV, but with an ε₂ of 37 that is too damped to count as a plasmon. The lowest zero that is sharp, or has little loss, is the plasmon at 12.50 eV.", "Up to 8 eV, the mean ε₂ of the transitions between bands has a local peak of 48 at 0.7 eV. It is already over 1 at 0.3 eV, the lowest energy that is looked at, so no onset is given. A clear window, in which it stays under 1 just above the plasmon, is looked for only where the plasmon lies under 5 eV.", "At 633 nm, by axis, ε is 1.7 + 21i along a, −2.0 + 20i along b and 4.2 + 22i along c. Depending on the polarisation, it reflects 53% along a, 55% along b and 53% along c, a contrast of 3 points by the unrounded values.", "The absorption of a small sphere of it in water has no strong, clear peak between 0.5 and 5 eV, but rises to 64 μm² per μm³ by 5 eV. The sphere's plasmon needs ε₁ near −3.5 and a small ε₂.", "From 1.82 eV to 2.60 eV, ε₁ is negative for one polarisation and positive for another, and that is the widest of several such stretches. But to count as hyperbolic it has to be larger in size than ε₂ in both, and no such range is 0.05 eV wide. Within that stretch it comes nearest at 2.04 eV, where ε is 0.72 + 21i along a, −2.3 + 17i along b and 3.3 + 22i along c."]}, "run_times": {"this_property": ["r²SCAN single point with independent-particle optics (6 atoms, 500 k-points, 250-point k-mesh for the optics, 108 bands, k·p interpolation between the k-points): 98 s on 4 vCPUs (AMD EPYC)."]}}